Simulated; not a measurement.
{"reaction": "Mo(OtBu)6 + H2O → Mo(OH)(OtBu)5 + tBuOH", "what": "Exchange of OtBu in hexakis(tert-butoxo)molybdenum with H2O, in the gas", "ligands": {"OtBu": "tert-butoxo", "OH": "hydroxo"}, "about": "Each species is calculated as one uncharged molecule in vacuum, in its lowest form found, whatever its form in a real solid, liquid or vapour. Molecules are chosen to fill series, and some have never been made.", "series": ["Exchange of X in MoX6 with H2O, in the gas"], "method": {"program": "The DFT code, in Gaussian basis sets, with all electrons and scalar relativity (X2C).", "structures": "Shapes, conformers and spins were searched with the learned potential OrbMol-v2. The lowest few of each spin were then relaxed in PBE0-D3(BJ), which also gave the harmonic vibrations. That used x2c-TZVPPall on C and H, and the energies' basis on other atoms.", "energies": "Single points on those structures, each with a search for lower electronic states, in x2c-TZVPPall (quadruple zeta from K on) with added diffuse functions, and with no counterpoise correction. Open shells are unrestricted, and so is a singlet where that lowers it. Each species has the spin that is lowest in ωB97M-V, which is the main method. ωB97M(2) is a double hybrid.", "thermal_terms": "An ideal gas at 1 bar, of rigid rotors with PBE0-D3(BJ)'s unscaled harmonic vibrations. The entropy of modes under about 100 cm⁻¹ is damped by Grimme's formula. Only one conformer counts, so entropies and free energies of floppy molecules are rough. All the methods share these terms, and the spin–orbit shift.", "charges_and_bond_orders": "Intrinsic charges and spin populations come from the DFT code's own form of intrinsic atomic orbitals, and bond orders are Wiberg–Mayer indices in similar orbitals.", "spin_orbit_coupling": "Its shift is that of self-consistent two-component PBE0, in a triple-zeta basis with spin–orbit core potentials on heavy atoms. A light degenerate radical has its first-order lowering instead, and a free F, Cl or Br atom has its hydride's shift plus that lowering (an atom's from the DFT code's built-in PBE atom)."}, "check_against_measurements": "This reaction counts as unchecked, as the check had too few cases like it. On 30 measured exchange enthalpies (nearly all the mean, per ligand, of replacing all of a centre's halides, methyls or hydrides with HF or water), ωB97M-V is off by a mean of 5 kJ/mol (11%), and passes the marks that were set beforehand.", "check_of_the_search": "Of 139 random reactions that were searched again, with 2.5 times the effort and other random starts, 0 of 263 species and 2 of 32 saddles came out over 4 kJ/mol lower. The largest fall in a barrier was 41 kJ/mol (13%). The reaction enthalpies moved by a mean of 0.1 kJ/mol (0.04%). That leaves out 1 whose repeat hadn't ended.", "products_less_reactants": {"enthalpy_at_298_K_kJ_per_mol": {"ωB97M-V": 0.4, "PBE0-D3(BJ)": -1.4, "r²SCAN-D4": -5.7, "ωB97M(2)": -0.1}, "agreement": "The 4 values leave its sign open, as at least one is within 4 kJ/mol of zero. They span 6 kJ/mol.", "its_parts_kJ_per_mol": {"ωB97M-V electronic energy": -1.4, "spin–orbit shift": 0.0, "PBE0-D3(BJ) zero-point energy": 5.7, "heating to 298 K": -3.9}, "PBE0-D3(BJ)_entropy_at_298_K_J_per_mol_K": 47, "ωB97M-V_Gibbs_energy_at_1_bar_kJ_per_mol": {"298 K": -14, "500 K": -24, "700 K": -34}, "D3(BJ)_dispersion's_part_of_PBE0's_value_kJ_per_mol": 34.8}, "barrier": {"path": "One step, in the reactant's spin, in which one molecule of the co-reactant binds to the centre, and passes a hydrogen to the leaving ligand's donor atom. No other mechanism was searched, and one may be faster. Any complex of the two reactants isn't calculated here. Where a Lewis acid meets a base such as NH3 or H2O, the barrier from their complex can be higher by 100 kJ/mol or more.", "search": "It's the lowest found in 48 tries with the learned potential OrbMol-v2, refined in PBE0-D3(BJ). Only the potential's own saddle, which lies close by, was followed downhill to both sides.", "check_against_measurements": "This kind of step is unchecked, as the check had no such case. A check on 9 measured activation energies (of β-hydride elimination from alkyls of B, Al and Ga, and of the decay of SiH4, Si2H6 and GeH4) missed its marks, as only 5 gave a saddle in PBE0. With ωB97M-V added for such saddles, 9 of the same cases give one, and ωB97M-V is off by a mean of 10 kJ/mol (6.3%), and most on Si2H6, whose saddle lies under its products. Its changes between like molecules are 83% off, and too few are clear for a verdict.", "from_the_separate_reactants_to_the_saddle_without_tunnelling": {"enthalpy_at_298_K_kJ_per_mol": {"ωB97M-V": 150.8, "PBE0-D3(BJ)": 167.5, "r²SCAN-D4": 144.5, "ωB97M(2)": 148.3}, "agreement": "The 4 values agree on its sign. They span 23 kJ/mol, or 15% of ωB97M-V's.", "its_parts_kJ_per_mol": {"ωB97M-V electronic energy": 146.5, "spin–orbit shift": -0.1, "PBE0-D3(BJ) zero-point energy": 13.7, "heating to 298 K": -9.3}, "PBE0-D3(BJ)_entropy_at_298_K_J_per_mol_K": -190, "ωB97M-V_Gibbs_energy_at_1_bar_kJ_per_mol": {"298 K": 207, "500 K": 244, "700 K": 279}, "D3(BJ)_dispersion's_part_of_PBE0's_value_kJ_per_mol": -15.0}, "saddle_in_PBE0-D3(BJ)": {"imaginary_wavenumber_cm⁻¹": 160, "breaking": [{"bond": "O–H", "length_Å": 1.047, "order": 0.57}, {"bond": "Mo–O", "length_Å": 2.238, "order": 0.4}], "forming": [{"bond": "O–H", "length_Å": 1.36, "order": 0.27}, {"bond": "Mo–O", "length_Å": 2.476, "order": 0.26}], "moving_hydrogen's_intrinsic_charge_e": 0.36, "centre's_intrinsic_charge_e": 1.9, "atoms_Å": "Mo 0.000 0.000 0.000; C 3.169 -2.024 1.993; C 2.824 -0.761 1.217; C 3.002 0.458 2.105; C 3.701 -0.677 -0.019; O 1.455 -0.847 0.822; H 2.528 -2.138 2.866; H 4.206 -1.975 2.330; H 3.061 -2.908 1.363; H 2.685 1.360 1.587; H 2.404 0.356 3.011; H 4.050 0.562 2.392; H 3.417 0.165 -0.644; H 4.746 -0.561 0.276; H 3.615 -1.591 -0.607; C -0.438 -1.914 3.197; C -0.971 -2.614 1.954; C -2.369 -3.153 2.254; C -0.060 -3.791 1.600; O -1.109 -1.752 0.842; H -0.248 -2.650 3.982; H 0.484 -1.382 2.979; H -1.164 -1.197 3.570; H -2.778 -3.656 1.376; H -2.344 -3.866 3.082; H -3.038 -2.335 2.526; H 0.008 -4.493 2.434; H -0.451 -4.331 0.735; H 0.946 -3.442 1.370; C 0.143 3.205 -1.683; C 1.136 2.896 -0.570; C 1.206 4.090 0.381; C 2.550 2.660 -1.080; O 0.666 1.780 0.189; H -0.790 3.586 -1.264; H 0.546 3.969 -2.350; H -0.087 2.314 -2.258; H 1.564 4.963 -0.170; H 0.237 4.332 0.810; H 1.909 3.896 1.192; H 2.871 3.511 -1.683; H 3.237 2.568 -0.238; H 2.607 1.762 -1.678; C 0.006 2.194 3.168; C -1.212 1.699 2.397; C -2.254 1.214 3.406; C -1.851 2.812 1.567; O -0.842 0.594 1.598; H -0.283 3.003 3.843; H 0.411 1.378 3.766; H 0.779 2.551 2.497; H -1.812 0.556 4.152; H -3.060 0.684 2.900; H -2.680 2.075 3.927; H -1.861 3.742 2.139; H -1.305 2.972 0.646; H -2.882 2.568 1.318; C -3.705 -0.041 0.231; C -2.982 -0.124 -1.102; C -3.180 -1.511 -1.698; C -3.487 0.954 -2.051; O -1.590 0.128 -0.931; H -3.702 0.976 0.615; H -4.743 -0.349 0.095; H -3.222 -0.698 0.949; H -2.686 -1.605 -2.662; H -4.247 -1.685 -1.842; H -2.791 -2.269 -1.022; H -3.280 1.944 -1.642; H -4.566 0.852 -2.184; H -3.010 0.871 -3.027; C 1.920 -1.448 -3.181; C 1.056 -0.196 -3.036; C 1.766 0.915 -3.814; C -0.307 -0.429 -3.658; O 0.944 0.196 -1.663; H 2.188 -1.570 -4.233; H 1.397 -2.344 -2.863; H 2.845 -1.337 -2.616; H 2.806 1.020 -3.504; H 1.766 0.654 -4.874; H 1.270 1.876 -3.705; H -0.923 0.467 -3.590; H -0.183 -0.680 -4.713; H -0.809 -1.250 -3.157; O -0.001 -2.195 -1.145; H -0.597 -2.302 -0.291; H 0.865 -2.505 -0.872"}}, "repeat_with_ωB97M-V's_structures": {"reaction": {"enthalpy_at_298_K_kJ_per_mol": {"ωB97M-V": 1.1, "PBE0-D3(BJ)": -4.5, "r²SCAN-D4": -6.4, "ωB97M(2)": 0.6}, "change_from_the_first_kJ_per_mol": {"ωB97M-V electronic energy": 1.9, "zero-point energy": -1.9}}, "barrier": {"enthalpy_at_298_K_kJ_per_mol": {"ωB97M-V": 153.4, "PBE0-D3(BJ)": 161.4, "r²SCAN-D4": 145.0, "ωB97M(2)": 151.6}, "change_from_the_first_kJ_per_mol": {"ωB97M-V electronic energy": 2.4, "zero-point energy": 0.6}}}, "rates": {"method": "Transition-state theory for this one path, with no tunnelling or recrossing, for a free precursor molecule in 100 Pa of the co-reactant. It's capped where the step or its reverse would outrun the collisions of hard spheres 5 Å across. Where the two bind by over about 90 kJ/mol, most of the precursor can be held as their complex, and reacts more slowly than this. It's the forward rate alone, in the high-pressure limit, so a small molecule at a reactor's pressure can be far slower, and a surface far faster. The rates aren't checked against measurements, and an error of 10 kJ/mol changes one 8-fold at 300 °C. The methods share their entropies, whose error can be tenfold too, and isn't in the spread.", "200 °C": {"log10_of_the_rate_per_s": {"ωB97M-V": -16.4, "PBE0-D3(BJ)": -18.2, "r²SCAN-D4": -15.7, "ωB97M(2)": -16.1}, "spread_across_methods_in_powers_of_ten": 2.5, "in_ωB97M-V": {"set_by": "the saddle", "ΔH_kJ_per_mol": 150, "log10_of_the_prefactor_of_exp(−ΔH/RT)_per_s": 0.1}}, "300 °C": {"log10_of_the_rate_per_s": {"ωB97M-V": -13.3, "PBE0-D3(BJ)": -14.8, "r²SCAN-D4": -12.7, "ωB97M(2)": -13.1}, "spread_across_methods_in_powers_of_ten": 2.1, "in_ωB97M-V": {"set_by": "the saddle", "ΔH_kJ_per_mol": 150, "log10_of_the_prefactor_of_exp(−ΔH/RT)_per_s": 0.3}}, "400 °C": {"log10_of_the_rate_per_s": {"ωB97M-V": -11.1, "PBE0-D3(BJ)": -12.4, "r²SCAN-D4": -10.6, "ωB97M(2)": -10.9}, "spread_across_methods_in_powers_of_ten": 1.8, "in_ωB97M-V": {"set_by": "the saddle", "ΔH_kJ_per_mol": 150, "log10_of_the_prefactor_of_exp(−ΔH/RT)_per_s": 0.5}}}, "species": [{"species": "Mo(OtBu)6", "name": "hexakis(tert-butoxo)molybdenum", "formula": "C24H54MoO6", "spin": "singlet", "starts_relaxed": {"by the learned potential": 56, "by DFT, until clearly higher": 1}, "in_PBE0-D3(BJ)": {"bonds_to_the_centre": [{"ligand": "OtBu", "count": 6, "distances_Å": {"Mo–O": 1.89}, "bond_order": 0.85, "relaxed_force_constant_N_per_m": 269, "ligand's_intrinsic_charge_e": -0.32}], "angles_degrees": {"O–Mo–O": [87, 89, 90, 91, 92, 177, 178]}, "centre's_charge_e": {"intrinsic": 1.9, "Bader": 2.99}, "dipole_moment_D": 0.4, "highest_filled_level_eV": -6.86, "orbital_gap_eV": 4.69, "zero_point_energy_kJ_per_mol": 1985.4, "entropy_at_298_K_J_per_mol_K": 983, "strongest_harmonic_infrared_bands_[cm⁻¹,km/mol]": [[547, 652], [798, 215], [983, 1964], [1207, 1014], [3139, 394]], "atoms_Å": "Mo 0.000 0.000 0.000; C 3.062 -1.187 2.692; C 2.857 -0.329 1.450; C 3.221 1.117 1.758; C 3.699 -0.855 0.295; O 1.496 -0.405 1.082; H 2.422 -0.840 3.505; H 4.100 -1.131 3.024; H 2.823 -2.231 2.489; H 3.003 1.753 0.904; H 2.653 1.488 2.612; H 4.284 1.194 1.995; H 3.526 -0.263 -0.602; H 4.760 -0.813 0.550; H 3.436 -1.890 0.072; C -0.710 -2.582 2.581; C -0.632 -2.925 1.100; C -1.836 -3.761 0.688; C 0.662 -3.672 0.800; O -0.674 -1.727 0.352; H -0.740 -3.494 3.181; H 0.157 -1.993 2.876; H -1.611 -2.001 2.783; H -1.818 -3.947 -0.387; H -1.830 -4.721 1.207; H -2.762 -3.240 0.934; H 0.756 -4.539 1.457; H 0.684 -4.024 -0.231; H 1.514 -3.015 0.958; C 0.133 2.998 -2.265; C 1.204 2.709 -1.223; C 1.479 3.968 -0.411; C 2.486 2.226 -1.892; O 0.732 1.713 -0.337; H -0.766 3.378 -1.780; H 0.489 3.749 -2.972; H -0.128 2.094 -2.811; H 1.874 4.755 -1.058; H 0.562 4.330 0.054; H 2.211 3.771 0.374; H 2.802 2.939 -2.656; H 3.292 2.129 -1.164; H 2.325 1.256 -2.356; C -0.239 0.905 3.767; C -1.122 1.454 2.654; C -2.585 1.345 3.062; C -0.748 2.898 2.355; O -0.928 0.676 1.493; H -0.324 1.532 4.657; H -0.534 -0.110 4.028; H 0.802 0.890 3.449; H -2.853 0.299 3.224; H -3.241 1.753 2.293; H -2.762 1.893 3.990; H -0.922 3.522 3.234; H 0.302 2.965 2.076; H -1.344 3.288 1.529; C -3.616 -0.472 -0.308; C -2.902 0.544 -1.190; C -3.295 0.347 -2.647; C -3.229 1.965 -0.753; O -1.505 0.342 -1.097; H -3.310 -0.356 0.731; H -4.697 -0.336 -0.378; H -3.369 -1.484 -0.626; H -2.755 1.051 -3.282; H -4.366 0.514 -2.780; H -3.062 -0.667 -2.975; H -2.834 2.151 0.243; H -4.310 2.118 -0.738; H -2.790 2.687 -1.442; C 2.159 -1.992 -3.002; C 0.792 -1.364 -2.769; C 0.449 -0.400 -3.898; C -0.279 -2.444 -2.687; O 0.870 -0.637 -1.556; H 2.167 -2.559 -3.935; H 2.408 -2.667 -2.182; H 2.929 -1.221 -3.058; H 1.207 0.378 -3.992; H 0.392 -0.938 -4.846; H -0.515 0.069 -3.707; H -1.241 -2.006 -2.426; H -0.367 -2.947 -3.652; H -0.027 -3.185 -1.933"}}, {"species": "H2O", "name": "water", "formula": "H2O", "smiles": "O", "spin": "singlet"}, {"species": "Mo(OH)(OtBu)5", "name": "pentakis(tert-butoxo)(hydroxo)molybdenum", "formula": "C20H46MoO6", "spin": "singlet", "starts_relaxed": {"by the learned potential": 56, "by DFT, until clearly higher": 2}, "in_PBE0-D3(BJ)": {"bonds_to_the_centre": [{"ligand": "OH", "count": 1, "distances_Å": {"Mo–O": 1.959}, "bond_order": 0.75, "relaxed_force_constant_N_per_m": 238, "ligand's_intrinsic_charge_e": -0.43}, {"ligand": "OtBu", "count": 3, "distances_Å": {"Mo–O": 1.877}, "bond_order": 0.88, "relaxed_force_constant_N_per_m": 294, "ligand's_intrinsic_charge_e": -0.29}, {"ligand": "OtBu", "count": 1, "distances_Å": {"Mo–O": 1.857}, "bond_order": 0.93, "relaxed_force_constant_N_per_m": 336, "ligand's_intrinsic_charge_e": -0.25}, {"ligand": "OtBu", "count": 1, "distances_Å": {"Mo–O": 1.895}, "bond_order": 0.85, "relaxed_force_constant_N_per_m": 250, "ligand's_intrinsic_charge_e": -0.32}], "angles_degrees": {"O–Mo–O": [86, 87, 88, 89, 90, 92, 93, 95, 173, 176, 178]}, "centre's_charge_e": {"intrinsic": 1.9, "Bader": 2.98}, "dipole_moment_D": 0.49, "highest_filled_level_eV": -6.97, "orbital_gap_eV": 4.79, "zero_point_energy_kJ_per_mol": 1691.5, "entropy_at_298_K_J_per_mol_K": 895, "strongest_harmonic_infrared_bands_[cm⁻¹,km/mol]": [[556, 439], [985, 714], [994, 644], [1026, 348], [1208, 926]], "atoms_Å": "Mo 0.000 0.000 0.000; O 0.452 -0.586 1.814; H 0.173 -1.476 2.035; C -2.423 2.890 0.527; C -2.428 1.579 1.302; C -1.809 1.745 2.682; C -3.850 1.049 1.423; O -1.674 0.640 0.559; H -2.994 3.652 1.062; H -1.403 3.243 0.391; H -2.871 2.742 -0.456; H -1.789 0.791 3.209; H -2.389 2.460 3.270; H -0.784 2.101 2.600; H -4.292 0.913 0.435; H -3.864 0.092 1.946; H -4.469 1.754 1.981; C 1.173 1.064 -3.516; C -0.130 0.361 -3.160; C -0.063 -1.118 -3.513; C -1.311 1.025 -3.854; O -0.335 0.503 -1.773; H 2.000 0.618 -2.966; H 1.372 0.982 -4.586; H 1.111 2.122 -3.255; H 0.746 -1.600 -2.967; H -0.997 -1.615 -3.251; H 0.109 -1.242 -4.584; H -1.207 0.960 -4.939; H -2.242 0.536 -3.562; H -1.371 2.077 -3.571; C -1.498 -3.927 -0.602; C -1.877 -2.565 -0.038; C -2.165 -2.671 1.454; C -3.082 -2.004 -0.782; O -0.779 -1.701 -0.243; H -2.328 -4.628 -0.499; H -1.247 -3.839 -1.660; H -0.633 -4.334 -0.077; H -2.345 -1.683 1.877; H -3.043 -3.295 1.630; H -1.322 -3.132 1.976; H -3.312 -1.002 -0.428; H -3.954 -2.645 -0.633; H -2.871 -1.952 -1.851; C 2.911 2.440 -0.155; C 1.806 2.494 0.891; C 2.312 2.047 2.255; C 1.229 3.899 0.971; O 0.772 1.621 0.475; H 3.268 1.420 -0.278; H 2.536 2.788 -1.118; H 3.747 3.075 0.146; H 2.693 1.030 2.210; H 1.505 2.068 2.987; H 3.108 2.715 2.591; H 0.816 4.196 0.006; H 0.439 3.953 1.721; H 2.011 4.610 1.246; C 3.632 -1.517 -1.598; C 2.711 -1.632 -0.391; C 2.121 -3.033 -0.313; C 3.477 -1.318 0.888; O 1.665 -0.699 -0.575; H 3.095 -1.760 -2.516; H 4.018 -0.499 -1.684; H 4.479 -2.199 -1.502; H 1.487 -3.135 0.567; H 1.512 -3.242 -1.194; H 2.921 -3.773 -0.254; H 3.984 -0.355 0.810; H 4.235 -2.084 1.065; H 2.796 -1.285 1.736"}}, {"species": "tBuOH", "name": "tert-butanol", "formula": "C4H10O", "smiles": "CC(C)(C)O", "spin": "singlet"}], "run_times": ["search over shapes, conformers and spins, with the learned potential OrbMol-v2, 4 runs (3 to 85 atoms): 13 to 2,827 s each on 4 vCPUs (AMD EPYC).", "PBE0-D3(BJ) relaxations and vibrations, in the DFT code, 2 runs (73 to 85 atoms): 135 to 152 s each on one H200.", "single points in four functionals, with PBE0's charges and bond orders, in the DFT code, 3 runs (73 to 88 atoms): 53 to 82 s each on one H200.", "PBE0-D3(BJ) relaxations and vibrations, in the DFT code, 2 runs (3 to 15 atoms): 7 to 30 s each on 4 vCPUs (AMD EPYC).", "single points in four functionals, with PBE0's charges and bond orders, in the DFT code, 4 runs (3 to 15 atoms): 9 to 65 s each on 4 vCPUs (AMD EPYC).", "PBE0 single points without and with spin–orbit coupling, in the DFT code, 3 runs (73 to 88 atoms): 96 to 113 s each on 32 vCPUs (AMD EPYC).", "PBE0 single points without and with spin–orbit coupling, in the DFT code, 2 runs (3 to 15 atoms): 3 to 5 s each on 4 vCPUs (AMD EPYC).", "search for the saddle point, with the learned potential OrbMol-v2 (88 atoms): 10,779 s on 4 vCPUs (AMD EPYC).", "PBE0-D3(BJ) saddle search and vibrations, in the DFT code (88 atoms): 89 s on one H200.", "ωB97M-V relaxation and vibrations, in the DFT code, with no result as it passed its time limit: 28,804 s on 32 vCPUs (Intel Xeon).", "ωB97M-V relaxation and vibrations, in the DFT code (85 atoms): 3,333 s on 60 vCPUs (Intel Xeon).", "single points in four functionals, with PBE0's charges and bond orders, in the DFT code, 4 runs (73 to 88 atoms): 63 to 85 s each on one H100.", "ωB97M-V relaxation and vibrations, in the DFT code (3 atoms): 12 s on 4 vCPUs (AMD EPYC).", "ωB97M-V relaxation and vibrations, in the DFT code (73 atoms): 1,467 s on 32 vCPUs (AMD EPYC).", "ωB97M-V relaxation and vibrations, in the DFT code (15 atoms): 60 s on 8 vCPUs (AMD EPYC).", "ωB97M-V saddle search, relaxations and vibrations, in the DFT code (88 atoms): 330 s on one H100."]}